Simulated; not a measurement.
{"material": "amorphous SiO₂/largely crystalline HfO₂ with an oxide layer of 50% Dy and 50% La, at 3.6×10¹⁴ cations/cm²", "family": "thinner and thicker dipole layers between amorphous silica and largely crystalline hafnia", "design": {"dopant": "La", "codopant": "Dy", "share": 50, "cations": 4}, "added_cations_1e14_per_cm2": {"Dy": 1.81, "La": 1.81}, "method": "Learned potentials made this structure. NEP89 quenched the two films, and PET-MAD relaxed them, and then, with every mass set to 25 u, melted the middle of the stack at 5000 K, held it at 3200 K for 4.5 ps, cooled it to 1400 K in 9 ps and then to 100 K, and relaxed it. r²SCAN in our DFT code at 500 eV (PAW, Γ point, dipole correction) then relaxed it for up to 12 steps, towards 0.12 eV/Å. Atoms tagged 0 stayed where the potentials put them, and those tagged 2 moved as one body. The undoped stacks' and crystalline oxides' values were calculated beforehand in our DFT code, with the same PAW files. A threshold shift is the vacuum step of a blank, which is the same stack with a layer of HfO₂, less this stack's. The learned potential is poor for open 4f shells, so it melted Y in place of Dy, and only the DFT relaxation tells the two apart. There Dy is trivalent, with its 4f electrons held in the core, so their levels are left out of the gap. The blank's layer has as many cations as this one. What HSE06 adds to the blank is taken from a blank with eight. No cell was tested for whether bonds still join the silica to the hafnia.", "check_against_measurements": "At this dose the method failed its check. With La, Al and Y, mean shifts from the blank were 0.165 V off, where predicting no shift gives 0.166, though the three came out in the measured order. From the stack with no layer, which wasn't the check's zero, they were 0.05 V off. The measured values were interpolated or scaled from other doses, and the other elements and quantities are unchecked at this one. Measured with Dy alone, in other stacks: about −0.25 V from a 1 nm cap, of which an unknown share reached the interface (Van Elshocht et al., Journal of Vacuum Science and Technology B 27, 209, 2009). Measured with La alone, in other stacks: −55 mV for each 10¹⁴/cm² (Suarez-Segovia et al., IEEE Electron Device Letters), and −0.35 V from a cap of unknown dose (Sato et al., VLSI Symposium 2008).", "limits": "There is no silicon channel, gate metal or fixed charge, and the layer was put at the interface by hand. The potentials have no explicit long-range electrostatics. PET-MAD's energies favour large dipoles more than r²SCAN's do, so it probably exaggerates differences between layers. The slab's free faces can set its gap. The melt's height is fixed by an assumed volume for each oxide, which the added thickness mostly repeats.", "note": "This is one small glass. Its step scatters from glass to glass by 0.6 to 1.2 V, depending on the layer, so only the mean of many is a prediction. A state's shares are as our DFT code divides it among the atoms, and another division would give other shares.", "caution": "Some of these results are doubtful; see the notes after them.", "zero_of_the_shifts": "The blank only adds HfO₂ to HfO₂, which should shift nothing, yet its vacuum step lies 0.21 ± 0.05 V from that of the stack with no layer, for an unknown cause. So the zero of these shifts is unsure by about that much, and those from the blank were mostly more negative than the measured ones.", "threshold_shift_of_all_cells_V": {"mean": -0.312, "standard_error": 0.072, "cells": 128, "mean_from_the_stack_with_no_layer": -0.099}, "r2SCAN": {"vacuum_step_hafnia_less_silica_eV": -1.619, "slab_gap_eV": 4.327, "highest_filled_state_shares": {"O": 0.96, "Si": 0.02, "Hf": 0.01, "Dy": 0.01, "La": 0.01}, "lowest_empty_state_shares": {"O": 0.4, "Si": 0.0, "Hf": 0.6, "Dy": 0.0, "La": 0.0}, "threshold_shift_V": 0.076, "largest_force_left_eV_per_angstrom": 0.111, "dopants": {"Dy": {"effective_coordination_number": 5.08, "oxygen_bond_angstrom": 2.232, "share_of_its_oxygens_on_Si": 0.64, "share_of_its_oxygens_on_Hf": 0.64}, "La": {"effective_coordination_number": 5.54, "oxygen_bond_angstrom": 2.386, "share_of_its_oxygens_on_Si": 0.54, "share_of_its_oxygens_on_Hf": 0.69}}, "Si_O_Si_bridges": 40, "oxygens_on_one_Si": 16, "O_O_bonds": 0}, "structure_from_the_learned_potentials": {"cell_angstrom": [10.5, 10.5, 28.0], "elements": "O Si Si Si O O O Si O O O O O O O Si O O Si Si O O Si O O Si O O Si O Si O Si O Si O O O Si O O O O O Si Si O O O Si O O O O Si O O Si O O O O O Si O Si O Si Si Si O O O O O Hf O Hf O O Hf Hf Hf Hf Hf O O O Hf O O O O Hf O Hf O O O O O O O O O O O O O Hf O Hf Hf O Hf Hf O O O O Hf Hf O O O Hf O O Hf O Hf Hf Hf O O O Hf O O O O Hf O O Dy La O Dy La O O O O O", "tags": "1110101001101010110001001000111010000111111011110110101010000101001110101111211111112121212222212212122212221221222111112111222111222211221221211111111111", "positions_angstrom": [[9.144, 0.825, 15.224], [6.031, 8.362, 10.271], [9.828, 10.128, 11.632], [6.634, 8.382, 7.496], [1.656, 5.884, 15.796], [3.826, 2.789, 8.811], [5.788, 9.398, 11.447], [9.465, 2.589, 8.263], [0.504, 2.255, 7.8], [0.111, 4.667, 13.834], [10.311, 8.893, 10.692], [0.215, 10.23, 7.757], [1.788, 7.331, 10.126], [9.564, 5.928, 6.076], [5.445, 0.836, 13.758], [0.152, 10.073, 6.122], [8.381, 2.374, 12.345], [8.528, 0.258, 10.866], [8.408, 1.641, 5.827], [4.251, 2.934, 7.271], [5.741, 6.997, 7.498], [3.901, 9.271, 13.991], [5.97, 5.375, 7.419], [7.142, 5.053, 6.355], [7.514, 4.802, 11.175], [5.689, 0.572, 6.089], [8.088, 7.968, 6.952], [10.138, 7.206, 8.387], [1.898, 1.312, 11.459], [8.612, 6.379, 12.921], [6.462, 3.987, 10.265], [8.391, 1.663, 7.462], [3.529, 3.66, 10.172], [6.766, 9.087, 8.938], [2.854, 0.858, 6.134], [1.548, 0.157, 5.462], [4.211, 0.313, 5.419], [1.595, 0.739, 9.946], [0.161, 7.468, 9.931], [7.99, 3.347, 15.688], [3.122, 5.193, 9.827], [4.327, 6.531, 14.935], [2.449, 2.841, 11.088], [4.683, 4.481, 6.972], [9.585, 9.789, 14.743], [3.272, 6.707, 10.483], [4.594, 7.553, 9.932], [9.466, 2.42, 9.858], [3.076, 2.492, 6.209], [8.285, 1.877, 10.854], [9.736, 6.323, 10.646], [6.43, 4.784, 8.854], [7.181, 7.317, 10.861], [9.149, 4.119, 7.867], [9.964, 6.184, 13.865], [2.651, 0.53, 7.745], [9.214, 9.685, 13.1], [9.586, 7.378, 6.853], [9.504, 0.503, 5.428], [8.792, 3.213, 5.428], [6.974, 1.133, 5.238], [4.971, 3.946, 11.007], [6.045, 9.573, 6.583], [3.89, 0.404, 13.93], [5.433, 1.809, 7.125], [8.686, 4.574, 6.373], [0.423, 0.808, 12.055], [6.647, 4.254, 15.638], [8.28, 6.223, 11.352], [1.196, 0.878, 8.379], [6.921, 2.44, 10.141], [10.424, 8.464, 5.956], [8.235, 8.361, 18.831], [3.592, 6.54, 12.074], [4.477, 10.291, 18.107], [8.355, 7.198, 16.743], [10.082, 1.277, 20.947], [3.017, 3.822, 18.618], [1.32, 7.813, 19.147], [6.389, 8.165, 16.927], [4.609, 5.354, 13.362], [10.177, 3.877, 18.657], [10.208, 9.303, 18.7], [6.361, 9.341, 18.536], [6.582, 5.056, 22.335], [1.398, 5.095, 18.759], [4.833, 9.008, 22.7], [4.488, 2.42, 18.868], [4.833, 7.64, 21.229], [2.964, 7.882, 16.965], [3.077, 3.806, 20.749], [6.582, 6.524, 20.941], [10.085, 3.805, 20.752], [10.081, 5.055, 22.338], [3.08, 1.276, 20.944], [8.368, 1.827, 17.144], [4.829, 3.759, 22.7], [1.334, 9.005, 22.701], [6.706, 5.677, 16.504], [10.081, 6.524, 20.945], [6.661, 0.696, 17.41], [1.334, 3.758, 22.712], [1.331, 0.948, 22.762], [8.332, 0.951, 22.761], [8.472, 2.707, 18.953], [8.328, 6.203, 22.759], [6.589, 3.804, 20.752], [4.833, 0.949, 22.754], [2.685, 3.125, 16.721], [4.832, 2.39, 21.228], [6.589, 9.053, 20.746], [1.854, 4.009, 14.993], [1.331, 7.64, 21.227], [1.33, 6.201, 22.759], [8.332, 7.642, 21.227], [0.949, 6.545, 17.515], [6.301, 4.632, 14.102], [1.017, 2.313, 14.532], [0.67, 9.621, 15.042], [10.23, 8.116, 17.111], [10.082, 10.302, 22.332], [3.05, 9.02, 18.653], [3.52, 0.908, 15.481], [4.108, 5.366, 18.008], [3.083, 6.525, 20.945], [6.584, 10.305, 22.331], [10.084, 9.054, 20.745], [9.27, 6.251, 15.324], [4.781, 1.606, 17.053], [9.561, 5.728, 17.901], [1.331, 2.392, 21.236], [8.334, 2.394, 21.234], [3.081, 10.301, 22.331], [8.337, 3.759, 22.711], [1.529, 10.254, 18.413], [3.321, 4.03, 13.748], [3.081, 5.054, 22.336], [6.585, 1.276, 20.941], [9.498, 0.357, 17.816], [4.833, 6.202, 22.762], [8.335, 9.008, 22.702], [4.823, 6.756, 16.921], [3.081, 9.053, 20.744], [2.935, 0.828, 12.624], [2.265, 7.937, 14.637], [6.518, 9.467, 13.499], [1.3, 2.605, 19.128], [9.436, 2.789, 14.071], [1.183, 1.103, 16.506], [0.598, 7.246, 13.515], [5.583, 3.236, 16.315], [4.89, 7.915, 19.03], [8.419, 8.809, 15.339], [10.19, 2.923, 16.905]]}, "structure_after_r2SCAN": {"cell_angstrom": [10.5, 10.5, 28.0], "elements": "O Si Si Si O O O Si O O O O O O O Si O O Si Si O O Si O O Si O O Si O Si O Si O Si O O O Si O O O O O Si Si O O O Si O O O O Si O O Si O O O O O Si O Si O Si Si Si O O O O O Hf O Hf O O Hf Hf Hf Hf Hf O O O Hf O O O O Hf O Hf O O O O O O O O O O O O O Hf O Hf Hf O Hf Hf O O O O Hf Hf O O O Hf O O Hf O Hf Hf Hf O O O Hf O O O O Hf O O Dy La O Dy La O O O O O", "tags": "1110101001101010110001001000111010000111111011110110101010000101001110101111211111112121212222212212122212221221222111112111222111222211221221211111111111", "positions_angstrom": [[8.796, 0.793, 15.028], [5.95, 8.344, 10.208], [9.66, 10.141, 11.485], [6.634, 8.382, 7.496], [1.391, 5.869, 15.524], [3.826, 2.789, 8.811], [5.75, 9.335, 11.427], [9.465, 2.589, 8.263], [0.504, 2.255, 7.8], [-0.221, 4.672, 13.632], [10.246, 8.895, 10.641], [0.215, 10.23, 7.757], [1.692, 7.338, 10.062], [9.564, 5.928, 6.076], [5.132, 0.886, 13.948], [0.152, 10.073, 6.122], [8.066, 2.139, 12.251], [8.449, 0.219, 10.572], [8.408, 1.641, 5.827], [4.251, 2.934, 7.271], [5.741, 6.997, 7.498], [3.637, 9.299, 13.814], [5.97, 5.375, 7.419], [7.142, 5.053, 6.355], [7.479, 4.699, 11.174], [5.689, 0.572, 6.089], [8.088, 7.968, 6.952], [10.138, 7.206, 8.387], [1.714, 1.381, 11.401], [8.338, 6.433, 12.889], [6.383, 3.962, 10.244], [8.391, 1.663, 7.462], [3.431, 3.69, 10.115], [6.766, 9.087, 8.938], [2.854, 0.858, 6.134], [1.548, 0.157, 5.462], [4.211, 0.313, 5.419], [1.566, 0.713, 9.927], [0.069, 7.46, 9.935], [7.578, 3.327, 15.481], [3.073, 5.223, 9.718], [4.019, 6.506, 14.703], [2.281, 2.904, 10.975], [4.683, 4.481, 6.972], [9.272, 9.774, 14.53], [3.184, 6.755, 10.35], [4.476, 7.632, 9.811], [9.357, 2.468, 9.86], [3.076, 2.492, 6.209], [8.118, 1.803, 10.714], [9.602, 6.341, 10.648], [6.43, 4.784, 8.854], [6.983, 7.162, 10.71], [9.149, 4.119, 7.867], [9.735, 6.218, 13.75], [2.651, 0.53, 7.745], [8.966, 9.684, 12.901], [9.586, 7.378, 6.853], [9.504, 0.503, 5.428], [8.792, 3.213, 5.428], [6.974, 1.133, 5.238], [4.869, 3.983, 10.983], [6.045, 9.573, 6.583], [3.581, 0.427, 13.884], [5.433, 1.809, 7.125], [8.686, 4.574, 6.373], [0.229, 0.84, 11.929], [6.261, 4.254, 15.444], [8.127, 6.189, 11.302], [1.196, 0.878, 8.379], [6.766, 2.408, 10.016], [10.424, 8.464, 5.956], [7.736, 8.32, 18.532], [3.463, 6.614, 11.941], [4.008, 10.294, 17.894], [7.896, 7.236, 16.556], [9.565, 1.254, 20.65], [2.542, 3.857, 18.339], [0.837, 7.755, 18.82], [5.93, 8.218, 16.605], [4.348, 5.3, 13.148], [9.679, 3.904, 18.383], [9.77, 9.327, 18.451], [5.866, 9.35, 18.258], [6.065, 5.033, 22.038], [0.907, 5.099, 18.333], [4.317, 8.985, 22.403], [3.998, 2.421, 18.624], [4.317, 7.617, 20.932], [2.582, 7.892, 16.654], [2.561, 3.783, 20.452], [6.065, 6.501, 20.644], [9.569, 3.782, 20.455], [9.565, 5.032, 22.041], [2.563, 1.254, 20.647], [7.896, 1.81, 16.91], [4.312, 3.736, 22.403], [0.818, 8.982, 22.404], [6.344, 5.692, 16.279], [9.564, 6.502, 20.648], [6.204, 0.68, 17.182], [0.817, 3.735, 22.415], [0.814, 0.925, 22.465], [7.815, 0.928, 22.464], [7.97, 2.711, 18.685], [7.812, 6.18, 22.462], [6.072, 3.781, 20.455], [4.316, 0.926, 22.457], [2.303, 3.116, 16.462], [4.316, 2.367, 20.931], [6.073, 9.03, 20.449], [1.539, 4.004, 14.726], [0.814, 7.617, 20.93], [0.814, 6.178, 22.462], [7.816, 7.619, 20.93], [0.361, 6.528, 17.09], [6.044, 4.65, 13.893], [0.656, 2.324, 14.304], [0.343, 9.592, 14.874], [9.745, 8.196, 16.879], [9.565, 10.279, 22.035], [2.569, 8.978, 18.356], [3.024, 0.839, 15.38], [3.724, 5.341, 17.786], [2.567, 6.502, 20.648], [6.068, 10.282, 22.034], [9.567, 9.031, 20.448], [9.23, 6.324, 15.302], [4.338, 1.619, 16.824], [9.007, 5.764, 17.72], [0.814, 2.37, 20.939], [7.817, 2.371, 20.937], [2.564, 10.278, 22.034], [7.82, 3.736, 22.414], [1.074, 10.241, 18.183], [3.04, 3.996, 13.526], [2.564, 5.031, 22.039], [6.069, 1.253, 20.644], [9.041, 0.392, 17.624], [4.317, 6.179, 22.465], [7.819, 8.985, 22.405], [4.4, 6.746, 16.695], [2.564, 9.03, 20.447], [2.747, 0.924, 12.557], [2.01, 7.94, 14.398], [6.167, 9.447, 13.561], [0.799, 2.619, 18.839], [9.073, 2.81, 13.918], [0.724, 1.151, 16.326], [0.364, 7.234, 13.273], [5.161, 3.269, 16.102], [4.417, 7.89, 18.729], [8.07, 8.774, 15.074], [9.713, 2.958, 16.638]]}, "notes_on_the_results": {"known_limit": "Where our DFT code holds a lanthanide's 4f shell in the core, it uses pslibrary's PAW files with an added f projector. That projector was set by agreement with VASP, so a repeat in VASP isn't wholly independent. "}, "run_times": ["melt and quench of 2 cells with the learned potential PET-MAD, 64 runs (154 atoms): 1,974 to 5,751 s each on 4 vCPUs (AMD EPYC, Intel Xeon).", "r²SCAN relaxation in our DFT code, 128 runs (154 atoms): 101 to 719 s each on 16 vCPUs (AMD EPYC, Intel Xeon).", "HSE06 single point in our DFT code, 4 runs (154 atoms): 476 to 935 s each on 16 vCPUs (AMD EPYC, Intel Xeon)."]}